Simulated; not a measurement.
{"formula": "Na2LiMnCl6", "space_group": "P1", "property": "Bader charges", "method": {"name": "r²SCAN+U (U = 1.7 eV on Mn), with Bader's analysis of the density", "program": "our DFT code", "known_error": "In our tests on over 100 crystals, our DFT code's and VASP's mean charges of an element differed by 0.01 e in the median, and by about 0.3 e at most, in perchlorates, where our DFT code's match a calculation with all the electrons."}, "notes": ["Sites are numbered by element in the order of the structure's list, and are given only where an element's atoms differ by 0.05 e or more.", "A Bader charge is not an oxidation state: in a salt it's usually smaller, and in an alloy it also counts how the atoms share the space.", "Our own script averages the atoms' charges, and gives any maximum of the density on a bond between two like atoms of a non-metal or metalloid to those atoms.", "The remaining notes are on the crystal's structure and ground state.", "In our tests on five chlorides and bromides, the gap in r²SCAN with a U was up to 1.5 eV too narrow.", "r²SCAN+U can choose the wrong magnetic order, or give one to a crystal that really has none."], "caution": "The crystal's structure or ground state is in some doubt; see the notes after the results.", "structure": {"cell": {"a": 6.539, "b": 6.736, "c": 6.807, "alpha": 63.45, "beta": 63.41, "gamma": 61.77}, "sites": [["Na", "1a", 0, 0, 0], ["Na", "1a", 0.4796, 0.4629, 0.5337], ["Li", "1a", 0.2398, 0.1918, 0.3528], ["Mn", "1a", 0.6894, 0.6775, 0.9172], ["Cl", "1a", 0.0267, 0.7903, 0.699], ["Cl", "1a", 0.342, 0.5676, 0.1487], ["Cl", "1a", 0.4245, 0.043, 0.6604], ["Cl", "1a", 0.5807, 0.8918, 0.1628], ["Cl", "1a", 0.8057, 0.4459, 0.6937], ["Cl", "1a", 0.9245, 0.3083, 0.1988]], "relaxed_in": "r²SCAN+U (U = 1.7 eV on Mn)", "starting_structure": "a calculated one from the Alexandria database"}, "values": {"mean_charges_e": {"Na": 0.89, "Li": 0.92, "Mn": 1.62, "Cl": -0.72}, "charges_of_unlike_sites_e": {"Cl1": -0.65, "Cl2": -0.7, "Cl3": -0.81, "Cl4": -0.69, "Cl5": -0.65, "Cl6": -0.82}, "mean_basin_volumes_Å3": {"Na": 9.5, "Li": 3.9, "Mn": 9.7, "Cl": 31.9}}, "ground_state": {"method": "r²SCAN+U", "program": "our DFT code", "energy_above_hull_meV_per_atom": 32, "magnetic_order": "ferromagnetic", "kind_of_order_is_decided_in_this_method": false}, "notes_on_the_results": {"notes": ["The remaining notes are on the crystal's structure and ground state.", "The magnetic order is undecided, since the lowest states are too close to rank with confidence.", "The gap depends on the order: in r²SCAN+U and on the same k-points, another state, with opposed spins and no net moment, has a gap that is 0.09 eV wider."]}, "run_times": {"this_property": ["Our DFT code, r²SCAN+U single point with Bader charges (10 atoms, 192 k-points, spin-polarised): 77 s on 16 vCPUs (Intel Xeon)."]}}